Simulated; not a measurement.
{"formula": "BaCl4", "space_group": "P-1", "property": "relaxed structure and formation energy", "method": {"name": "r²SCAN+rVV10", "program": "dft"}, "notes": ["The hull is built from a list of measured and predicted phases of these elements, in the same method. Most of those were relaxed by a learned potential and then loosely by DFT, which in a few left the potential's cell as it was.", "A label such as Cl1 counts that element's sites, in the structure's order.", "The formation energy is relative to bcc Ba and Cl₂ molecules.", "Our list of phases has no other structure of this formula, so none was compared.", "The gap of a halide in r²SCAN+rVV10 is typically 25 to 35% too narrow, by our tests."], "structure": {"cell": {"a": 4.993, "b": 7.545, "c": 7.916, "alpha": 110.34, "beta": 90.52, "gamma": 93.54}, "sites": [["Ba", "2i", 0.2295, 0.3955, 0.2128], ["Cl", "2i", 0.0807, 0.019, 0.7789], ["Cl", "2i", 0.2481, 0.3686, 0.5916], ["Cl", "2i", 0.2851, 0.709, 0.039], ["Cl", "2i", 0.375, 0.8603, 0.6259]], "relaxed_in": "r²SCAN+rVV10", "before_relaxation": {"source": "a calculated one from the Open Quantum Materials Database", "space_group": "P-1", "cell": {"a": 5.023, "b": 7.848, "c": 8.214, "alpha": 110.63, "beta": 90.91, "gamma": 91.18}, "sites": [["Ba", "2i", 0.2449, 0.4124, 0.2186], ["Cl", "2i", 0.1015, 0.032, 0.7924], ["Cl", "2i", 0.2454, 0.3677, 0.5796], ["Cl", "2i", 0.2638, 0.6947, 0.0256], ["Cl", "2i", 0.3916, 0.8684, 0.6389]]}}, "values": {"formation_energy_eV_per_atom": -1.861, "energy_above_hull_meV_per_atom": 40, "cohesive_energy_eV_per_atom": 3.36, "band_gap_eV": 2.85, "gap_is_direct": false, "least_direct_gap_eV": 2.89, "density_g_per_cm3": 3.32, "volume_Å3_per_atom": 27.89, "magnetic_order": "none", "dimensions_of_bonding": 3, "is_polar": false, "nearest_neighbours_Å": {"Cl–Cl": 2.07, "Ba–Cl": 3.08}, "neighbours": {"Ba": "9 Cl at 3.08 to 3.65 Å [2 more Cl at 3.90 to 3.94 Å]", "Cl1": "1 Cl at 2.07 Å and 2 Ba at 3.43 and 3.65 Å", "Cl2": "1 Cl at 2.81 Å and 3 Ba (1 at 3.08, 1 at 3.13 and 1 at 3.15 Å)", "Cl3": "1 Cl at 2.84 Å and 3 Ba (1 at 3.11 and 2 at 3.12 Å)", "Cl4": "1 Cl at 2.07 Å and 1 Ba at 3.38 Å"}, "lowest_mixture_of_other_formulas": [{"formula": "BaCl2", "space_group": "Pnma", "share_of_atoms": 0.6, "formation_energy_eV_per_atom": -3.03, "structure_is_from": "the Materials Project"}, {"formula": "Cl2", "space_group": "Cmce", "share_of_atoms": 0.4, "formation_energy_eV_per_atom": -0.207, "structure_is_from": "the Materials Project"}], "energy_above_that_mixture_meV_per_atom": 40}, "notes_on_the_results": {"notes": ["DFT reaches this structure both by itself and after a learned potential has taken the relaxation's first steps. No distortion of lower symmetry was looked for, except any that an order of spins or orbitals brings, so the crystal may be unstable against one.", "Through its 9 Cl, Ba shares edges with 7 Ba.", "The relaxed crystal is itself among the listed phases, one from OQMD.", "No moments survive from a start with parallel spins.", "The band gap is indirect, from the zone-boundary point k = (0.5, −0.5, 0.5) to a point near k = (0.17, 0.02, −0.29). The least direct gap lies at the zone-boundary point k = (0.5, −0.5, 0.5). Here k is in the reciprocal axes of the conventional cell."], "on_the_method": {"known_error": "On compounds with a large volume per atom in our tests, it missed measured formation enthalpies by 0.06 eV per atom and volumes by 1.7% on average. Its competing phases and elements may have used any of our builds. Put on one zero, their energies agreed within 0.13 meV per atom in nine of ten, but about one magnetic run in fifty ended in another state."}}, "run_times": {"relaxation_and_ground_state": ["The learned potential PET-MAD, first guess at the structure, which DFT may not use (10 atoms): 13 s on 4 vCPUs (Intel Xeon).", "r²SCAN+rVV10 single point, 2 runs (10 atoms, 36 k-points, spin-polarised): 5 to 6 s each on 16 vCPUs (AMD EPYC).", "r²SCAN+rVV10 relaxation, 3 runs (10 atoms): from 8 s (24 k-points, 7 steps) to 15 s (36 k-points, 11 steps) on 16 vCPUs (AMD EPYC), summing to 34 s.", "r²SCAN+rVV10 single point with band energies, 2 runs (10 atoms, 36 k-points): 6 s (bands at 45 k-points) and 9 s (bands at 148 k-points) on 16 vCPUs (AMD EPYC).", "Together these used 17 vCPU-minutes."]}}